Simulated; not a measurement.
{"formula": "SrYAgSe3", "space_group": "P2_1/m", "property": "relaxed structure and formation energy", "method": {"name": "r²SCAN+rVV10", "program": "dft"}, "notes": ["A learned potential took the relaxation's first steps, and DFT finished it. No distortion of lower symmetry was looked for, except any that an order of spins or orbitals brings, so the crystal may be unstable against one.", "The hull is built from a list of measured and predicted phases of these elements, in the same method. Most of those were relaxed by a learned potential and then loosely by DFT, which in a few left the potential's cell as it was.", "In our tests the cohesive energies of 22 transition metals missed by 0.4 eV per atom on average, and a compound carries its elements' errors in proportion.", "A label such as Se1 counts that element's sites, in the structure's order.", "Our list of phases has no other structure of this formula, so none was compared.", "r²SCAN+rVV10 puts Cu's and Ag's filled d levels too high, so such a compound's gap is typically 0.6 to 1.1 eV too narrow, and can close."], "caution": "Some of these results are doubtful; see the notes after them.", "structure": {"cell": {"a": 8.379, "b": 4.149, "c": 9.244, "beta": 104.37}, "sites": [["Ag", "2e", 0.0893, 0.25, 0.0845], ["Sr", "2e", 0.2002, 0.25, 0.7439], ["Y", "2e", 0.6772, 0.25, 0.6649], ["Se", "2e", 0.0963, 0.25, 0.3713], ["Se", "2e", 0.5617, 0.25, 0.3439], ["Se", "2e", 0.7388, 0.25, 0.9836]], "relaxed_in": "r²SCAN+rVV10", "before_relaxation": {"source": "a calculated one from the Open Quantum Materials Database", "space_group": "P2_1/m", "cell": {"a": 7.968, "b": 4.144, "c": 9.977, "beta": 106.21}, "sites": [["Ag", "2e", 0.0914, 0.25, 0.0923], ["Sr", "2e", 0.2495, 0.25, 0.7911], ["Y", "2e", 0.6921, 0.25, 0.6578], ["Se", "2e", 0.0595, 0.25, 0.3478], ["Se", "2e", 0.5673, 0.25, 0.3587], ["Se", "2e", 0.7126, 0.25, 0.9569]]}}, "values": {"formation_energy_eV_per_atom": -1.763, "energy_above_hull_meV_per_atom": 0, "cohesive_energy_eV_per_atom": 4.69, "band_gap_eV": 1.21, "gap_is_direct": false, "least_direct_gap_eV": 1.26, "density_g_per_cm3": 5.56, "volume_Å3_per_atom": 25.94, "magnetic_order": "none", "dimensions_of_bonding": 3, "is_polar": false, "nearest_neighbours_Å": {"Ag–Se": 2.64, "Y–Se": 2.86, "Sr–Se": 3.12}, "neighbours": {"Ag": "4 Se (1 at 2.64, 2 at 2.69 and 1 at 2.85 Å), 2 Ag at 2.80 Å and 2 Y at 3.35 Å", "Sr": "7 Se at 3.12 to 3.34 Å", "Y": "6 Se at 2.86 to 2.89 Å and 2 Ag at 3.35 Å [YSe₆ octahedron, angles 85 to 99°]", "Se1": "1 Ag at 2.64 Å, 2 Y at 2.89 Å and 3 Sr (2 at 3.21 and 1 at 3.34 Å)", "Se2": "3 Y (2 at 2.87 and 1 at 2.88 Å) and 2 Sr at 3.12 Å", "Se3": "3 Ag (2 at 2.69 and 1 at 2.85 Å), 1 Y at 2.86 Å and 2 Sr at 3.20 Å"}, "shortest_distances_of_other_pairs_Å": {"Ag–Sr": 3.5}, "lowest_mixture_of_other_formulas": [{"formula": "SrY2Se4", "space_group": "Pnma", "share_of_atoms": 0.583, "formation_energy_eV_per_atom": -2.282, "structure_is_from": "the Materials Project"}, {"formula": "Ag2Se", "space_group": "P2_12_12_1", "share_of_atoms": 0.25, "formation_energy_eV_per_atom": -0.125, "structure_is_from": "the Materials Project"}, {"formula": "SrSe", "space_group": "Fm-3m", "share_of_atoms": 0.167, "formation_energy_eV_per_atom": -2.388, "structure_is_from": "the Materials Project"}], "energy_above_that_mixture_meV_per_atom": -3}, "notes_on_the_results": {"notes": ["The crystal's relaxation moved far from the starting structure.", "Through its 4 Se, Ag shares edges with 2 Ag, 3 Sr and 2 Y, and corners with 2 Ag (Ag–Se–Ag 101°), 3 Sr and 1 Y. Through its 7 Se, Sr shares faces with 2 Sr, edges with 3 Ag, 2 Sr and 4 Y, and corners with 3 Ag and 6 Y. Through its 6 Se, Y shares edges with 2 Ag, 4 Sr and 4 Y, and corners with 1 Ag and 6 Sr.", "The formation energy is relative to fcc Ag, fcc Sr (ferromagnetic in r²SCAN+rVV10, unlike the real metal; the moments lower that metal by about 8 meV per Sr atom), hcp Y (ferromagnetic in r²SCAN+rVV10, unlike the real metal; the moments lower that metal by about 40 meV per Y atom) and trigonal Se.", "The relaxed crystal is itself among the listed phases, one from Alexandria.", "No moments survive from a start with parallel spins.", "The band gap is indirect, from Γ to the zone-boundary point k = (0, 0, 0.5). The least direct gap lies at the zone-boundary point k = (0, 0, 0.5). Here k is in the reciprocal axes of the conventional cell."], "on_the_method": {"known_error": "On compounds with a large volume per atom in our tests, it missed measured formation enthalpies by 0.06 eV per atom and volumes by 1.7% on average. Its competing phases and elements may have used any of our builds. Put on one zero, their energies agreed within 0.13 meV per atom in nine of ten, but about one magnetic run in fifty ended in another state."}}, "run_times": {"relaxation_and_ground_state": ["The learned potential PET-MAD, first guess at the structure, which DFT may not use (12 atoms): 12 s on 4 vCPUs (AMD EPYC).", "r²SCAN+rVV10 single point (12 atoms, 36 k-points, spin-polarised): 11 s on 4 vCPUs (AMD EPYC).", "r²SCAN+rVV10 single point (12 atoms, 140 k-points): 11 s on 16 vCPUs (AMD EPYC).", "r²SCAN+rVV10 relaxation, 2 runs (12 atoms, 36 k-points): 9 s (2 steps) and 19 s (10 steps) on 16 vCPUs (AMD EPYC).", "r²SCAN+rVV10 single point with band energies (12 atoms, 36 k-points, bands at 85 k-points): 13 s on 16 vCPUs (AMD EPYC).", "r²SCAN+rVV10 single point with band energies, 2 runs (12 atoms, 36 k-points): 9 s (bands at 10 k-points) and 17 s (bands at 24 k-points) on 4 vCPUs (AMD EPYC).", "Together these used 17 vCPU-minutes."]}}